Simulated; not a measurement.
{"formula": "Mg3Cd", "space_group": "P6_3/mmc", "property": "relaxed structure and ground state", "method": {"name": "r²SCANh", "program": "dft", "in_general": "The crystal is relaxed with density functional theory in a plane-wave PAW code, using r²SCANh, a hybrid of r²SCAN with a tenth of exact exchange, with spin. DFT starts from a learned potential's guess (PET-MAD or PET-OMat) where that lies near the starting structure, and from the starting structure too where the guess goes far. A few collinear magnetic orders are tried wherever a moment survives, and the relaxation keeps the starting symmetry unless such an order lowers it. All this is at 0 K, for perfectly ordered crystals, without zero-point energy, spin–orbit coupling, a Hubbard U or long-range dispersion forces. Here r²SCAN relaxes each crystal first and searches its magnetic orders. r²SCANh then relaxes it again on a coarser k-mesh, and its energy is corrected to the usual mesh by the change that r²SCAN shows between the two. That leaves an error of about 2 meV per atom in an insulator, and up to 20 in a metal. Where both functionals give a crystal no moments and a gap of over 0.15 eV, and r²SCAN shows that the coarser mesh displaces its structure, that is corrected in the same way."}, "notes": ["r²SCANh began from r²SCAN's result, and ran on a coarser k-mesh. Its energy is corrected to the usual mesh by the change that r²SCAN shows between the two, which in a metal leaves it uncertain by 5 to 20 meV per atom."], "values": {"volume_Å3_per_atom": 21.42, "density_g_per_cm3": 3.59, "formation_energy_eV_per_atom": -0.081, "band_gap_eV": 0.0, "magnetic_order": "none"}, "structure": {"cell": {"a": 6.308, "c": 4.973}, "sites": [["Mg", "6h", 0.8317, 0.6634, 0.25], ["Cd", "2c", "1/3", "2/3", 0.25]], "relaxed_in": "r²SCANh", "starting_structure": "a calculated one from the Materials Project", "before_relaxation": {"space_group": "P6_3/mmc", "cell": {"a": 6.3, "c": 4.947}, "sites": [["Mg", "6h", 0.8325, 0.665, 0.25], ["Cd", "2c", "1/3", "2/3", 0.25]]}}, "notes_on_the_results": {"notes": ["Relaxed Mg₃Cd: space group P6_3/mmc, 8 atoms in the primitive cell, 21.42 Å³ per atom, 3.59 g/cm³", "Neighbours: Mg has 4 Cd (2 at 3.07 and 2 at 3.15 Å) and 8 Mg (4 at 3.09, 2 at 3.12 and 2 at 3.18 Å) [anticuboctahedron]. Cd has 12 Mg (6 at 3.07 and 6 at 3.15 Å) [anticuboctahedron].", "Formation energy: −0.081 eV per atom, from hcp Mg (space group P6_3/mmc) and hcp Cd (space group P6_3/mmc).", "Magnetism: no moments.", "r²SCAN had relaxed the crystal to 21.35 Å³ per atom.", "Band gap (r²SCANh): none, so it is a metal."]}, "run_times": {"this_calculation": ["r²SCAN single point, 6 runs (8 atoms): from 4 s (80 k-points) to 8 s (640 k-points) on 4 vCPUs (AMD EPYC), summing to 42 s.", "r²SCAN relaxation (8 atoms, 288 k-points, 5 steps): 12 s on 4 vCPUs (AMD EPYC).", "r²SCANh relaxation (8 atoms, 80 k-points, 3 steps): 87 s on 16 vCPUs (Intel Xeon).", "Together these used 27 vCPU-minutes."]}}